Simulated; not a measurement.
{"formula": "C4H4Ag2O4S", "space_group": "P2_1/c", "property": "spin–orbit splittings at the band edges", "method": {"name": "r²SCAN with spin–orbit coupling", "program": "dft", "known_error": "In our tests on 11 semiconductors with no atom heavier than tellurium, r²SCAN's split-off energies were typically 5% under the measured ones (in Carrier and Wei, arXiv:cond-mat/0403409), while its gaps are usually too narrow, and its spin splittings have had only one test against measurement (Sakano et al., arXiv:1205.3005)."}, "notes": ["The bands, and so the gap, were made self-consistent with spin–orbit coupling, with no atom moved.", "The crystal has an inversion, which with time reversal keeps every level twofold, so no band's spins are split.", "Coordinates of k are in the reciprocal axes of the conventional cell.", "The remaining notes are on the crystal's structure and ground state.", "r²SCAN+rVV10 puts Cu's and Ag's filled d levels too high, so such a compound's gap is typically 0.6 to 1.1 eV too narrow, and can close."], "structure": {"cell": {"a": 5.133, "b": 20.441, "c": 6.522, "beta": 109.59}, "sites": [["Ag", "4e", 0.1138, 0.0957, 0.1142], ["Ag", "4e", 0.1703, 0.6528, 0.1256], ["H", "4e", 0.4339, 0.0646, 0.5708], ["H", "4e", 0.4035, 0.564, 0.643], ["H", "4e", 0.4387, 0.6911, 0.5418], ["H", "4e", 0.5049, 0.1943, 0.6756], ["C", "4e", 0.2378, 0.2431, 0.2844], ["C", "4e", 0.2672, 0.5058, 0.238], ["C", "4e", 0.3968, 0.0602, 0.7259], ["C", "4e", 0.4017, 0.1944, 0.7971], ["O", "4e", 0.0088, 0.7477, 0.2233], ["O", "4e", 0.0329, 0.5065, 0.2593], ["O", "4e", 0.3645, 0.1899, 0.287], ["O", "4e", 0.4068, 0.5555, 0.2273], ["S", "4e", 0.1694, 0.1251, 0.7539]], "relaxed_in": "r²SCAN+rVV10", "starting_structure": "a measured one from the Crystallography Open Database"}, "values": {"r²SCAN_gap_without_the_coupling_eV": 2.79, "r²SCAN_gap_with_the_coupling_eV": 2.77, "valence_top_at": "near k = (0.29, 0, −0.46)", "conduction_bottom_at": "Γ", "valence_spin_splitting_meV": 0, "valence_spin_splitting_coefficient_α_eV_Å": 0, "conduction_spin_splitting_meV": 0, "conduction_spin_splitting_coefficient_α_eV_Å": 0}, "ground_state": {"method": "r²SCAN+rVV10", "program": "dft", "energy_above_hull_meV_per_atom": 204, "magnetic_order": "none"}, "notes_on_the_results": {"notes": ["Without the coupling, neither edge is a threefold level that lies clear of the other bands, so no split-off energy is given."]}, "run_times": {"this_property": ["r²SCAN single point, 2 runs (60 atoms): 12 s (20 k-points) and 30 s (60 k-points) on 16 vCPUs (AMD EPYC).", "r²SCAN single point with band energies, 3 runs (60 atoms, 20 k-points): from 19 s (bands at 17 k-points) to 26 s (bands at 52 k-points) on 16 vCPUs (AMD EPYC), summing to 68 s.", "r²SCAN+SOC single point with band energies (60 atoms, 20 k-points, with a search for the band edges over many further k-points): 41 s on 16 vCPUs (AMD EPYC).", "Together these used 40 vCPU-minutes."]}}